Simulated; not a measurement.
{"formula": "La2CuGa", "space_group": "Fm-3m", "property": "relaxed structure and formation energy", "method": {"name": "r²SCAN", "program": "dft", "known_error": "On alloys and other crystals with few anions or none in our tests, it missed measured formation enthalpies by 0.05 eV per atom and volumes by 1.5% on average. Its competing phases and elements may have used any of our builds. Put on one zero, their energies agreed within 0.13 meV per atom in nine of ten, but about one magnetic run in fifty ended in another state."}, "notes": ["A learned potential took the relaxation's first steps, and DFT finished it. No distortion of lower symmetry was looked for, except any that an order of spins or orbitals brings, so the crystal may be unstable against one.", "The hull is built from a list of measured and predicted phases of these elements, in the same method. Most of those were relaxed by a learned potential and then loosely by DFT, which in a few left the potential's cell as it was.", "In our tests the cohesive energies of 22 transition metals missed by 0.4 eV per atom on average, and a compound carries its elements' errors in proportion.", "The states at the Fermi level are averaged over about 0.1 eV.", "The formation energy is relative to double hcp La, fcc Cu and α-Ga."], "structure": {"cell": {"a": 7.453}, "sites": [["La", "8c", 0.25, 0.25, 0.25], ["Cu", "4a", 0, 0, 0], ["Ga", "4b", 0.5, 0.5, 0.5]], "relaxed_in": "r²SCAN", "before_relaxation": {"source": "a calculated one from the Alexandria database", "space_group": "Fm-3m", "cell": {"a": 7.46}, "sites": [["La", "8c", 0.25, 0.25, 0.25], ["Cu", "4a", 0, 0, 0], ["Ga", "4b", 0.5, 0.5, 0.5]]}}, "values": {"formation_energy_eV_per_atom": -0.363, "energy_above_hull_meV_per_atom": 75, "cohesive_energy_eV_per_atom": 4.01, "band_gap_eV": 0.0, "states_at_fermi_level_per_eV_per_atom": 0.93, "unenhanced_sommerfeld_coefficient_mJ_per_K2_per_mol_of_atoms": 2.18, "density_g_per_cm3": 6.6, "volume_Å3_per_atom": 25.87, "magnetic_order": "none", "dimensions_of_bonding": 3, "is_polar": false, "nearest_neighbours_Å": {"La–Cu": 3.23, "La–Ga": 3.23}, "neighbours": {"La": "4 Ga at 3.23 Å, 4 Cu at 3.23 Å and 6 La at 3.73 Å", "Cu": "8 La at 3.23 Å [cube]", "Ga": "8 La at 3.23 Å [cube]"}, "shortest_distances_of_other_pairs_Å": {"Cu–Ga": 3.73}, "lowest_mixture_of_other_formulas": [{"formula": "La5Ga3", "space_group": "P4/ncc", "share_of_atoms": 0.5, "formation_energy_eV_per_atom": -0.557, "structure_is_from": "the Materials Project"}, {"formula": "LaCu2", "space_group": "P6/mmm", "share_of_atoms": 0.375, "formation_energy_eV_per_atom": -0.195, "structure_is_from": "the Materials Project"}, {"formula": "LaGa", "space_group": "Cmcm", "share_of_atoms": 0.125, "formation_energy_eV_per_atom": -0.69, "structure_is_from": "the Materials Project"}], "energy_above_that_mixture_meV_per_atom": 75}, "notes_on_the_results": {"notes": ["Another structure of this formula, one from Alexandria in space group Pmmn, lies 33 meV per atom below the crystal. That structure has a formation energy of −0.396 eV per atom and 24.9 Å³ per atom, and is listed with 8 atoms in its primitive cell. On its own mesh of k-points, that structure's gap is zero in r²SCAN.", "The relaxed crystal is itself among the listed phases, one built by analogy with a form of Pm₂CuGa.", "No lower state came from starting with parallel or opposed spins."]}, "run_times": {"relaxation_and_ground_state": ["The learned potential PET-MAD, first guess at the structure, which DFT may not use (4 atoms): 15 s on 4 vCPUs (AMD EPYC).", "r²SCAN single point, 12 runs: from 5 s (4 atoms, 7×7×7 k-mesh, light settings) to 30 s (8 atoms, 216 k-points, spin-polarised, light settings) on 4 vCPUs (Intel Xeon), summing to 3.0 min.", "r²SCAN relaxation, 2 runs (4 atoms): 8 s (7×7×7 k-mesh, 4 steps) and 13 s (13×13×13 k-mesh, 2 steps) on 4 vCPUs (Intel Xeon).", "r²SCAN single point with band energies (4 atoms, 432 k-points, bands at 83 k-points): 9 s on 4 vCPUs (Intel Xeon).", "Together these used 15 vCPU-minutes."]}}